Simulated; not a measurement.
{"material": "MgAu on AlGaN₂(0001)", "family": "contacts to nitride semiconductors", "design": {"semiconductor": "AlGaN2", "face": "(0001)", "contact": "MgAu"}, "name": "MgAu on AlGaN₂(0001)", "semiconductor": "AlGaN2", "semiconductor_face": "(0001)", "contact": "MgAu", "contact_structure": "relaxed from COD 1510230", "contact_space_group": "Pm-3m", "spin": "none, so any magnetic order is left out", "terminating_element": null, "segregated_element": null, "method": "Periodic cells of alternating semiconductor and contact, each with two interfaces and its own orientation of the contact, which takes the strain. The learned potential PET-MAD chose each cell's endings and arrangement. Our DFT code then relaxed all but the semiconductor's middle in r²SCAN (PAW, 480 eV). A barrier joins r²SCAN's Fermi level to the bulk's HSE06 band edges through the electrostatic potential in that middle, with spin–orbit coupling in the valence edge. It is the named face's, and the interface energy is the mean of that face's and the opposite one's. The interface energy is against the bulk semiconductor and the strained contact, whose strain energy is the learned potential's, at the chemical potentials given, which are in the middle of any range that is left free, and against the pure element for any added atoms. That with no reservoir has each cell at the potentials that favour it least, of those that the two crystals allow with the difference between the two mixed elements held as given. A relaxation has settled once its forces are under 0.12 eV/Å and the next step promises under 0.03 eV, or once they are under 0.35 eV/Å and two steps have gained under 0.03 eV.", "check_against_measurements": {"summary": "This method failed its comparison with measurements on such contacts. Against published electron barriers of 13 contacts on GaN and AlN, it was 1.16 eV off (root mean square), though studies of n-type and p-type layers differ by more than that among themselves. Within one study, the difference between two contacts was 1.00 eV off, which is worse than the 0.42 eV of predicting none. AlGaN₂, BN, most compounds and interface energies are unchecked. That comparison came before the search was made to favour stoichiometric faces, and a rerun of most of its cases was still worse than predicting none. The calculated gaps of GaN and AlN are 3.15 and 5.61 eV, against a measured 3.43 (Liu et al., MRS Proceedings) and 6.02 (Physical Review B 82, 075208, 2010). So these values are this method's, and aren't known to be a real contact's.", "properties": {}}, "notes": ["across this face the ordered alloy is a stack of pure planes, and each face is tried with only three of its four endings, so which parent compound's layer the contact meets, and a surplus of up to a plane, needn't be a preference", "on this polar face the barrier is rough, as the potential's slope in the semiconductor's middle is followed in a straight line to the face", "every interface is clean and at 0 K; the search lets the outer 3 to 4 Å of each crystal mix, which for a reactive metal can take up most or all of the contact, as that may be only 11 Å thick", "the search is short and can miss the lowest arrangement, and the barriers have no image lowering or band bending", "the k-mesh is shifted to leave out the zone's centre, so states at a band's very edge aren't sampled; a negative barrier means that the Fermi level lies in the band, and its size is rough", "VASP supplied the band edges' small steps from the k-mesh to the true extrema, and the spin–orbit shift", "the two mixed elements' chemical potentials differ as the energies of formation of AlN and GaN do, or as nearly as the contact allows", "in choosing the cells, any more or less N than a stoichiometric face has was priced at whichever end of the semiconductor's range of chemical potentials favours it least", "AlGaN₂ is an ordered crystal, which stands for the alloy with equal parts", "the search could add or remove outer atoms, so the element that meets the contact needn't be the one that usually ends this face"], "caution": "Some of these results are doubtful; see the notes after them.", "electron_barrier_eV": 2.06, "hole_barrier_eV": 2.12, "hse06_band_gap_eV": 4.18, "interface_energy_J_per_m2": 1.28, "interface_energy_with_no_reservoir_J_per_m2": 1.63, "values_are": "means over the cells", "cells_without_a_result": 0, "barrier_standard_error_eV": 0.16, "barrier_standard_error_is": "from the 0.27 eV by which such a contact's cells usually scatter", "chemical_potentials_against_the_elements_eV": {"Al": -2.6, "Ga": -0.65, "N": -0.65, "Mg": -0.61, "Au": -0.61}, "cells": [{"contact_face": "(110)", "contact_strains_percent": [5.1, -5.8], "area_angstrom2": 60.0, "formula": "Al28Au22Ga34Mg26N63", "electron_barrier_eV": 2.05, "hole_barrier_eV": 2.13, "interface_energy_J_per_m2": 1.18, "rough_electron_barrier_at_the_opposite_face_eV": 1.24, "k_mesh": [6, 2, 1], "largest_force_eV_per_angstrom": 0.032, "relaxation_settled": true, "thickest_mixed_layer_angstrom": 0.1, "contact_atoms": 48, "contact_atoms_over_3.6_angstrom_from_the_semiconductors": 31, "structure_from_the_learned_potential": {"lattice_angstrom": [[0.0, 5.448, 0.0], [-11.009, -2.724, 0.0], [1.398, 1.573, 37.173]], "species": ["Mg", "Mg", "Mg", "Au", "Mg", "Au", "Au", "Au", "Au", "Au", "Mg", "Mg", "Mg", "Mg", "Mg", "N", "N", "N", "N", "N", "N", "N", "Ga", "Ga", "Ga", "Ga", "Ga", "Ga", "Ga", "N", "N", "N", "N", "N", "N", "N", "Al", "Al", "Al", "Al", "Al", "Al", "Al", "N", "N", "N", "N", "N", "N", "N", "Ga", "Ga", "Ga", "Ga", "Ga", "Ga", "Ga", "N", "N", "N", "N", "N", "N", "N", "Al", "Al", "Al", "Al", "Al", "Al", "Al", "N", "N", "N", "N", "N", "N", "N", "Ga", "Ga", "Ga", "Ga", "Ga", "Ga", "Ga", "N", "N", "N", "N", "N", "N", "N", "Al", "Al", "Al", "Al", "Al", "Al", "Al", "N", "N", "N", "N", "N", "N", "N", "Ga", "Ga", "Ga", "Ga", "Ga", "Ga", "Ga", "Al", "N", "N", "N", "N", "N", "N", "N", "Al", "Al", "Al", "Al", "Al", "Al", "N", "N", "N", "Ga", "N", "N", "Ga", "N", "Mg", "Ga", "Ga", "Ga", "Ga", "N", "Mg", "Au", "Au", "Mg", "Au", "Mg", "Au", "Mg", "Au", "Au", "Au", "Mg", "Mg", "Mg", "Au", "Mg", "Au", "Au", "Au", "Au", "Mg", "Mg", "Mg", "Mg", "Au", "Au", "Au", "Au", "Mg", "Mg", "Mg", "Mg"], "cartesian_positions_angstrom": [[-2.499, 1.036, -15.007], [-7.772, 2.413, -14.832], [-10.202, 0.342, -14.826], [-2.165, 3.77, -14.897], [-4.894, -1.158, -14.794], [-10.418, -2.456, -14.726], [-7.559, -0.399, -14.268], [-5.401, 1.645, -13.908], [-0.893, 1.965, -13.097], [-3.388, -0.001, -12.765], [-0.71, 4.646, -12.471], [-3.343, 2.778, -12.245], [-9.381, -1.629, -12.15], [-6.171, 3.717, -12.034], [-7.702, 0.911, -11.973], [-7.84, 2.696, -10.74], [-9.361, -0.056, -10.654], [-10.971, 2.711, -10.646], [-6.346, -0.053, -10.579], [-4.726, 2.79, -10.575], [-1.645, 2.789, -10.58], [-3.149, 0.049, -10.449], [-0.058, 1.844, -9.964], [-9.458, 1.766, -9.902], [-6.218, 1.78, -9.858], [-4.701, -0.859, -9.819], [-1.584, 4.574, -9.826], [-3.15, 1.839, -9.778], [-7.868, -0.964, -9.778], [-0.004, 1.822, -7.974], [-9.426, 1.802, -7.955], [-6.289, 1.807, -7.922], [-4.725, -0.899, -7.876], [-1.561, 4.554, -7.889], [-7.867, -0.938, -7.876], [-3.152, 1.833, -7.857], [-10.998, -2.71, -7.34], [-9.454, -0.01, -7.332], [-1.56, 2.733, -7.315], [-3.142, 0.006, -7.293], [-7.866, 2.696, -7.308], [-6.292, -0.006, -7.296], [-4.724, 2.735, -7.292], [-9.442, 0.0, -5.45], [-6.298, 0.002, -5.425], [-7.867, 2.716, -5.435], [-3.145, 0.001, -5.419], [-4.727, 2.725, -5.421], [0.009, 0.006, -5.453], [-1.566, 2.726, -5.434], [-11.008, -0.909, -4.754], [-7.871, -0.911, -4.757], [-9.441, 1.813, -4.755], [-4.719, -0.905, -4.747], [-6.294, 1.816, -4.744], [-1.565, 4.544, -4.757], [-3.143, 1.821, -4.752], [-11.009, -0.908, -2.798], [-7.864, -0.908, -2.798], [-9.436, 1.816, -2.798], [-4.718, -0.908, -2.798], [-6.291, 1.816, -2.798], [-1.573, 4.54, -2.798], [-3.145, 1.816, -2.798], [-9.436, 0.0, -2.226], [-6.291, 0.0, -2.226], [-7.864, 2.724, -2.226], [-3.145, 0.0, -2.226], [-4.718, 2.724, -2.226], [0.0, 0.0, -2.226], [-1.573, 2.724, -2.226], [-9.436, 0.0, -0.334], [-6.291, 0.0, -0.334], [-7.864, 2.724, -0.334], [-3.145, 0.0, -0.334], [-4.718, 2.724, -0.334], [0.0, 0.0, -0.334], [-1.573, 2.724, -0.334], [-11.009, -0.908, 0.334], [-7.864, -0.908, 0.334], [-9.436, 1.816, 0.334], [-4.718, -0.908, 0.334], [-6.291, 1.816, 0.334], [-1.573, 4.54, 0.334], [-3.145, 1.816, 0.334], [-11.009, -0.908, 2.3], [-7.864, -0.908, 2.3], [-9.436, 1.816, 2.3], [-4.718, -0.908, 2.3], [-6.291, 1.816, 2.3], [-1.573, 4.54, 2.3], [-3.145, 1.816, 2.3], [-9.436, 0.0, 2.872], [-6.291, 0.0, 2.872], [-7.864, 2.724, 2.872], [-3.145, 0.0, 2.872], [-4.718, 2.724, 2.872], [0.0, 0.0, 2.872], [-1.573, 2.724, 2.872], [-9.437, -0.002, 4.773], [-6.284, -0.001, 4.768], [-7.861, 2.722, 4.769], [-3.153, 0.006, 4.772], [-4.716, 2.728, 4.78], [-0.007, -0.001, 4.776], [-1.583, 2.726, 4.767], [-11.022, -0.9, 5.418], [-7.854, -0.908, 5.41], [-9.436, 1.819, 5.414], [-4.716, -0.904, 5.438], [-6.287, 1.811, 5.422], [-1.589, 4.538, 5.424], [-3.145, 1.817, 5.442], [-3.152, 0.012, 7.994], [-7.843, -0.916, 7.376], [-1.601, 4.543, 7.39], [-6.286, 1.798, 7.397], [-0.014, 1.831, 7.386], [-3.146, 1.819, 7.422], [-9.427, 1.823, 7.4], [-4.717, -0.904, 7.424], [-9.425, -0.025, 7.91], [-0.031, 0.009, 7.903], [-7.832, 2.732, 7.93], [-6.29, -0.009, 7.985], [-4.728, 2.721, 7.956], [-1.578, 2.741, 8.007], [-0.026, 5.396, 9.772], [-9.368, -0.008, 9.788], [-7.84, 2.734, 9.87], [-9.456, 1.802, 10.136], [-4.78, 2.719, 9.848], [-6.285, -0.032, 9.92], [-4.701, -0.943, 10.568], [-1.616, 2.773, 9.915], [-10.971, -0.948, 10.552], [-7.903, -0.9, 10.579], [-1.55, 4.568, 10.555], [-6.302, 1.786, 10.599], [-3.176, 1.916, 10.534], [-3.157, 0.05, 9.952], [-3.284, 0.45, 13.156], [-9.197, -0.887, 12.958], [-0.54, 5.394, 12.94], [-8.837, 1.849, 13.272], [-6.117, 1.247, 13.134], [-6.477, 3.943, 13.225], [-3.746, 3.182, 12.919], [-0.968, 2.701, 13.263], [-4.87, -0.482, 15.251], [-10.38, 0.906, 15.441], [-2.17, 1.587, 15.551], [-7.616, 0.203, 15.494], [-2.151, 4.304, 15.486], [-10.401, -1.812, 15.406], [-7.64, 2.92, 15.634], [-4.9, 2.248, 15.475], [-3.562, 3.202, 17.792], [-0.783, 5.37, 17.731], [-6.291, 1.337, 17.876], [-9.013, -0.845, 17.752], [-3.625, 0.476, 17.709], [-0.727, 2.645, 17.768], [-6.211, 4.063, 17.771], [-9.094, 1.874, 17.8], [-2.24, 1.554, 19.929], [-10.38, 0.925, 20.139], [-4.903, -0.401, 20.091], [-7.657, 2.989, 20.002], [-2.168, 4.304, 19.981], [-10.413, -1.789, 20.068], [-4.9, 2.312, 20.266], [-7.638, 0.256, 20.113]]}, "structure_relaxed_in_r2scan": {"lattice_angstrom": [[0.0, 5.448, 0.0], [-11.009, -2.724, 0.0], [1.397, 1.509, 37.161]], "species": ["Mg", "Mg", "Mg", "Au", "Mg", "Au", "Au", "Au", "Au", "Au", "Mg", "Mg", "Mg", "Mg", "Mg", "N", "N", "N", "N", "N", "N", "N", "Ga", "Ga", "Ga", "Ga", "Ga", "Ga", "Ga", "N", "N", "N", "N", "N", "N", "N", "Al", "Al", "Al", "Al", "Al", "Al", "Al", "N", "N", "N", "N", "N", "N", "N", "Ga", "Ga", "Ga", "Ga", "Ga", "Ga", "Ga", "N", "N", "N", "N", "N", "N", "N", "Al", "Al", "Al", "Al", "Al", "Al", "Al", "N", "N", "N", "N", "N", "N", "N", "Ga", "Ga", "Ga", "Ga", "Ga", "Ga", "Ga", "N", "N", "N", "N", "N", "N", "N", "Al", "Al", "Al", "Al", "Al", "Al", "Al", "N", "N", "N", "N", "N", "N", "N", "Ga", "Ga", "Ga", "Ga", "Ga", "Ga", "Ga", "Al", "N", "N", "N", "N", "N", "N", "N", "Al", "Al", "Al", "Al", "Al", "Al", "N", "N", "N", "Ga", "N", "N", "Ga", "N", "Mg", "Ga", "Ga", "Ga", "Ga", "N", "Mg", "Au", "Au", "Mg", "Au", "Mg", "Au", "Mg", "Au", "Au", "Au", "Mg", "Mg", "Mg", "Au", "Mg", "Au", "Au", "Au", "Au", "Mg", "Mg", "Mg", "Mg", "Au", "Au", "Au", "Au", "Mg", "Mg", "Mg", "Mg"], "cartesian_positions_angstrom": [[-2.523, 1.084, -15.041], [-7.758, 2.475, -14.834], [-10.146, 0.381, -14.842], [-2.109, 3.814, -14.925], [-4.838, -1.156, -14.822], [-10.429, -2.419, -14.798], [-7.5, -0.345, -14.266], [-5.382, 1.654, -13.895], [-0.878, 2.01, -13.138], [-3.326, 0.029, -12.759], [-0.658, 4.707, -12.508], [-3.318, 2.802, -12.25], [-9.383, -1.519, -12.242], [-6.139, 3.757, -12.053], [-7.683, 0.945, -11.979], [-7.829, 2.692, -10.695], [-9.361, -0.056, -10.629], [-10.982, 2.706, -10.62], [-6.343, -0.047, -10.552], [-4.718, 2.798, -10.556], [-1.651, 2.785, -10.521], [-3.155, 0.05, -10.42], [-0.06, 1.839, -9.98], [-9.458, 1.773, -9.913], [-6.212, 1.788, -9.859], [-4.7, -0.857, -9.813], [-1.585, 4.574, -9.831], [-3.153, 1.838, -9.776], [-7.87, -0.968, -9.789], [-0.002, 1.817, -7.959], [-9.426, 1.802, -7.942], [-6.289, 1.806, -7.906], [-4.727, -0.902, -7.855], [-1.565, 4.555, -7.87], [-7.868, -0.937, -7.867], [-3.157, 1.831, -7.837], [-10.999, -2.712, -7.344], [-9.456, -0.012, -7.339], [-1.56, 2.732, -7.326], [-3.143, 0.005, -7.296], [-7.868, 2.696, -7.312], [-6.295, -0.007, -7.299], [-4.726, 2.733, -7.29], [-9.44, -0.001, -5.442], [-6.299, 0.0, -5.416], [-7.866, 2.714, -5.426], [-3.144, -0.002, -5.408], [-4.726, 2.723, -5.408], [0.01, 0.004, -5.442], [-1.565, 2.723, -5.428], [-11.008, -0.91, -4.759], [-7.872, -0.912, -4.76], [-9.441, 1.811, -4.759], [-4.72, -0.906, -4.751], [-6.295, 1.814, -4.747], [-1.564, 4.541, -4.763], [-3.141, 1.819, -4.757], [-11.009, -0.908, -2.798], [-7.864, -0.908, -2.798], [-9.436, 1.816, -2.798], [-4.718, -0.908, -2.798], [-6.291, 1.816, -2.798], [-1.573, 4.54, -2.798], [-3.145, 1.816, -2.798], [-9.436, 0.0, -2.226], [-6.291, 0.0, -2.226], [-7.864, 2.724, -2.226], [-3.145, 0.0, -2.226], [-4.718, 2.724, -2.226], [0.0, 0.0, -2.226], [-1.573, 2.724, -2.226], [-9.436, 0.0, -0.334], [-6.291, 0.0, -0.334], [-7.864, 2.724, -0.334], [-3.145, 0.0, -0.334], [-4.718, 2.724, -0.334], [0.0, 0.0, -0.334], [-1.573, 2.724, -0.334], [-11.009, -0.908, 0.334], [-7.864, -0.908, 0.334], [-9.436, 1.816, 0.334], [-4.718, -0.908, 0.334], [-6.291, 1.816, 0.334], [-1.573, 4.54, 0.334], [-3.145, 1.816, 0.334], [-11.009, -0.908, 2.3], [-7.864, -0.908, 2.3], [-9.436, 1.816, 2.3], [-4.718, -0.908, 2.3], [-6.291, 1.816, 2.3], [-1.573, 4.54, 2.3], [-3.145, 1.816, 2.3], [-9.436, 0.0, 2.872], [-6.291, 0.0, 2.872], [-7.864, 2.724, 2.872], [-3.145, 0.0, 2.872], [-4.718, 2.724, 2.872], [0.0, 0.0, 2.872], [-1.573, 2.724, 2.872], [-9.434, -0.002, 4.762], [-6.285, -0.003, 4.76], [-7.858, 2.722, 4.758], [-3.153, 0.005, 4.762], [-4.717, 2.727, 4.773], [-0.006, 0.0, 4.765], [-1.581, 2.726, 4.758], [-11.019, -0.899, 5.421], [-7.854, -0.911, 5.42], [-9.432, 1.819, 5.416], [-4.716, -0.904, 5.446], [-6.289, 1.808, 5.43], [-1.589, 4.539, 5.428], [-3.144, 1.815, 5.446], [-3.15, 0.012, 8.012], [-7.844, -0.918, 7.374], [-1.603, 4.545, 7.379], [-6.291, 1.796, 7.391], [-0.013, 1.832, 7.374], [-3.145, 1.818, 7.411], [-9.426, 1.824, 7.373], [-4.717, -0.902, 7.416], [-9.424, -0.015, 7.922], [-0.024, 0.004, 7.904], [-7.841, 2.727, 7.953], [-6.292, -0.011, 8.01], [-4.729, 2.719, 7.964], [-1.579, 2.744, 8.014], [-0.018, 5.393, 9.748], [-9.361, 0.004, 9.781], [-7.842, 2.729, 9.873], [-9.462, 1.804, 10.222], [-4.777, 2.71, 9.835], [-6.284, -0.033, 9.932], [-4.697, -0.958, 10.588], [-1.62, 2.78, 9.904], [-10.97, -0.945, 10.523], [-7.909, -0.905, 10.601], [-1.534, 4.576, 10.577], [-6.297, 1.789, 10.619], [-3.173, 1.909, 10.558], [-3.152, 0.042, 9.95], [-3.295, 0.431, 13.128], [-9.199, -0.935, 12.944], [-0.527, 5.361, 12.908], [-8.851, 1.802, 13.279], [-6.134, 1.334, 13.156], [-6.446, 4.035, 13.188], [-3.729, 3.173, 12.889], [-0.957, 2.681, 13.276], [-4.867, -0.417, 15.27], [-10.373, 0.906, 15.465], [-2.189, 1.555, 15.517], [-7.598, 0.235, 15.518], [-2.17, 4.272, 15.49], [-10.399, -1.818, 15.375], [-7.609, 2.961, 15.564], [-4.875, 2.307, 15.482], [-3.601, 3.185, 17.822], [-0.728, 5.367, 17.663], [-6.231, 1.344, 17.868], [-9.057, -0.861, 17.705], [-3.584, 0.463, 17.69], [-0.742, 2.638, 17.743], [-6.234, 4.064, 17.76], [-9.033, 1.867, 17.786], [-2.199, 1.552, 19.898], [-10.329, 0.875, 20.143], [-4.874, -0.439, 20.063], [-7.614, 2.965, 20.009], [-2.116, 4.309, 19.925], [-10.393, -1.835, 20.004], [-4.858, 2.282, 20.288], [-7.604, 0.232, 20.068]]}}, {"contact_face": "(111)", "contact_strains_percent": [3.9, 3.9], "area_angstrom2": 60.0, "formula": "Al28Au18Ga35Mg22N63", "electron_barrier_eV": 2.04, "hole_barrier_eV": 2.14, "interface_energy_J_per_m2": 1.29, "rough_electron_barrier_at_the_opposite_face_eV": 2.34, "k_mesh": [4, 4, 1], "largest_force_eV_per_angstrom": 0.092, "relaxation_settled": true, "thickest_mixed_layer_angstrom": 2.4, "contact_atoms": 40, "contact_atoms_over_3.6_angstrom_from_the_semiconductors": 23, "structure_from_the_learned_potential": {"lattice_angstrom": [[-1.573, 8.172, 0.0], [-6.291, -5.448, 0.0], [-1.985, 2.783, 36.015]], "species": ["Au", "Au", "Mg", "Mg", "Mg", "Au", "Au", "Au", "Au", "Mg", "Mg", "Mg", "Mg", "N", "N", "N", "N", "N", "N", "N", "Ga", "Ga", "Ga", "Ga", "Ga", "Ga", "Ga", "N", "N", "N", "N", "N", "N", "N", "Al", "Al", "Al", "Al", "Al", "Al", "Al", "N", "N", "N", "N", "N", "N", "N", "Ga", "Ga", "Ga", "Ga", "Ga", "Ga", "Ga", "N", "N", "N", "N", "N", "N", "N", "Al", "Al", "Al", "Al", "Al", "Al", "Al", "N", "N", "N", "N", "N", "N", "N", "Ga", "Ga", "Ga", "Ga", "Ga", "Ga", "Ga", "N", "N", "N", "N", "N", "N", "N", "Al", "Al", "Al", "Al", "Al", "Al", "Al", "N", "N", "N", "N", "N", "N", "N", "Ga", "Ga", "Ga", "Ga", "Ga", "Ga", "Ga", "Al", "Al", "N", "N", "N", "N", "N", "N", "N", "Al", "Al", "Al", "Al", "Al", "Ga", "N", "N", "N", "N", "N", "Ga", "Ga", "Mg", "Ga", "Ga", "N", "Ga", "N", "Mg", "Mg", "Ga", "Au", "Au", "Au", "Mg", "Mg", "Mg", "Au", "Au", "Au", "Mg", "Mg", "Mg", "Au", "Au", "Au", "Mg", "Mg", "Mg", "Au", "Au", "Au", "Mg", "Mg", "Mg"], "cartesian_positions_angstrom": [[-3.526, 5.548, -15.175], [-5.076, 1.249, -14.832], [-2.399, 0.238, -14.663], [-7.117, -0.614, -14.459], [-5.579, 3.87, -14.102], [-6.577, -3.352, -14.189], [-4.325, -1.488, -13.738], [-7.743, 2.022, -13.611], [-2.94, 2.975, -13.618], [-3.36, 5.682, -12.49], [-4.749, 1.002, -11.98], [-1.458, 0.922, -11.823], [-6.204, -1.919, -11.801], [-6.222, -0.05, -10.658], [-3.117, 0.099, -10.635], [-4.745, 2.64, -10.591], [-3.177, 5.442, -10.511], [-1.483, 2.698, -10.568], [-4.757, -2.691, -10.5], [-0.087, 0.019, -10.502], [-4.772, 4.481, -9.976], [-6.373, 1.811, -9.922], [-1.583, 4.561, -9.902], [-3.136, 1.904, -9.822], [-1.612, -0.937, -9.813], [-4.627, -0.892, -9.818], [-6.227, -3.665, -9.717], [-4.729, 4.523, -7.944], [-1.565, 4.54, -7.932], [-6.311, 1.804, -7.931], [-3.133, 1.832, -7.884], [-4.696, -0.891, -7.88], [-1.594, -0.913, -7.872], [-6.283, -3.636, -7.811], [-4.738, 2.725, -7.345], [-3.162, 5.426, -7.346], [-6.291, 0.004, -7.333], [-4.69, -2.723, -7.311], [-1.577, 8.151, -7.299], [-1.568, 2.74, -7.299], [-3.139, 0.018, -7.291], [-4.71, -2.72, -5.422], [-6.293, -0.001, -5.438], [-3.145, 0.008, -5.412], [-4.726, 2.722, -5.444], [-0.002, -0.008, -5.415], [-1.575, 2.732, -5.416], [-3.148, 5.441, -5.444], [-6.288, -3.632, -4.762], [-1.574, 4.547, -4.758], [-4.72, -0.905, -4.757], [-6.289, 1.813, -4.758], [-1.576, -0.916, -4.758], [-3.15, 1.825, -4.756], [-4.716, 4.535, -4.761], [-6.291, -3.632, -2.798], [-1.573, 4.54, -2.798], [-4.718, -0.908, -2.798], [-6.291, 1.816, -2.798], [-1.573, -0.908, -2.798], [-3.145, 1.816, -2.798], [-4.718, 4.54, -2.798], [-4.718, -2.724, -2.226], [-6.291, 0.0, -2.226], [-3.145, 0.0, -2.226], [-4.718, 2.724, -2.226], [0.0, 0.0, -2.226], [-1.573, 2.724, -2.226], [-3.145, 5.448, -2.226], [-4.718, -2.724, -0.334], [-6.291, 0.0, -0.334], [-3.145, 0.0, -0.334], [-4.718, 2.724, -0.334], [0.0, 0.0, -0.334], [-1.573, 2.724, -0.334], [-3.145, 5.448, -0.334], [-6.291, -3.632, 0.334], [-1.573, 4.54, 0.334], [-4.718, -0.908, 0.334], [-6.291, 1.816, 0.334], [-1.573, -0.908, 0.334], [-3.145, 1.816, 0.334], [-4.718, 4.54, 0.334], [-6.291, -3.632, 2.3], [-1.573, 4.54, 2.3], [-4.718, -0.908, 2.3], [-6.291, 1.816, 2.3], [-1.573, -0.908, 2.3], [-3.145, 1.816, 2.3], [-4.718, 4.54, 2.3], [-4.718, -2.724, 2.872], [-6.291, 0.0, 2.872], [-3.145, 0.0, 2.872], [-4.718, 2.724, 2.872], [0.0, 0.0, 2.872], [-1.573, 2.724, 2.872], [-3.145, 5.448, 2.872], [-4.719, -2.724, 4.771], [-6.292, -0.003, 4.774], [-3.144, -0.002, 4.77], [-4.717, 2.725, 4.773], [-0.009, 0.001, 4.77], [-1.574, 2.725, 4.774], [-3.143, 5.454, 4.77], [-6.29, -3.633, 5.424], [-1.578, 4.541, 5.427], [-4.714, -0.907, 5.422], [-6.298, 1.82, 5.418], [-1.576, -0.907, 5.438], [-3.144, 1.81, 5.423], [-4.713, 4.546, 5.419], [-3.151, -0.005, 7.986], [-1.569, 2.714, 7.944], [-1.582, -0.912, 7.422], [-4.71, -0.908, 7.397], [-3.139, 1.8, 7.402], [-4.706, 4.551, 7.392], [-6.301, 1.824, 7.376], [-6.286, -3.633, 7.398], [-1.58, 4.536, 7.407], [-4.711, -2.726, 7.938], [-3.141, 5.452, 7.982], [-1.578, 8.169, 7.986], [-4.723, 2.725, 7.921], [-6.287, 0.013, 7.933], [-1.476, 4.526, 10.449], [-0.067, 0.016, 9.862], [-4.692, -2.745, 9.856], [-4.686, 2.759, 9.779], [-3.121, 5.46, 9.953], [-6.275, -0.018, 9.795], [-6.279, -3.652, 10.512], [-4.711, 4.499, 10.485], [-6.28, 1.838, 10.604], [-1.565, -0.869, 10.603], [-4.801, -0.956, 10.495], [-1.564, 2.707, 9.878], [-3.18, 1.89, 10.468], [-3.187, 0.004, 9.965], [-2.653, 4.967, 12.936], [-3.99, 0.451, 12.872], [-7.206, 3.911, 12.918], [-3.053, 7.636, 13.231], [-6.223, -1.248, 12.845], [-4.627, 3.11, 12.858], [-5.297, 5.851, 14.03], [-6.61, 1.275, 14.132], [-1.74, 2.246, 14.13], [-2.007, 4.831, 15.511], [-7.015, 4.028, 15.474], [-3.652, 0.246, 15.46], [-5.841, -1.466, 16.258], [-2.711, 7.522, 16.119], [-4.303, 3.081, 15.794], [-4.818, 5.692, 16.901], [-6.283, 1.341, 16.883], [-1.755, 2.15, 16.99], [-2.314, 4.808, 18.209], [-3.89, 0.311, 18.116], [-7.093, 3.932, 18.207], [-6.063, -1.531, 19.096], [-2.918, 7.487, 18.872], [-4.442, 3.064, 18.644], [-4.993, 5.715, 19.724], [-6.548, 1.208, 19.654], [-1.806, 2.072, 19.765]]}, "structure_relaxed_in_r2scan": {"lattice_angstrom": [[-1.573, 8.172, 0.0], [-6.291, -5.448, 0.0], [-2.046, 2.825, 36.023]], "species": ["Au", "Au", "Mg", "Mg", "Mg", "Au", "Au", "Au", "Au", "Mg", "Mg", "Mg", "Mg", "N", "N", "N", "N", "N", "N", "N", "Ga", "Ga", "Ga", "Ga", "Ga", "Ga", "Ga", "N", "N", "N", "N", "N", "N", "N", "Al", "Al", "Al", "Al", "Al", "Al", "Al", "N", "N", "N", "N", "N", "N", "N", "Ga", "Ga", "Ga", "Ga", "Ga", "Ga", "Ga", "N", "N", "N", "N", "N", "N", "N", "Al", "Al", "Al", "Al", "Al", "Al", "Al", "N", "N", "N", "N", "N", "N", "N", "Ga", "Ga", "Ga", "Ga", "Ga", "Ga", "Ga", "N", "N", "N", "N", "N", "N", "N", "Al", "Al", "Al", "Al", "Al", "Al", "Al", "N", "N", "N", "N", "N", "N", "N", "Ga", "Ga", "Ga", "Ga", "Ga", "Ga", "Ga", "Al", "Al", "N", "N", "N", "N", "N", "N", "N", "Al", "Al", "Al", "Al", "Al", "Ga", "N", "N", "N", "N", "N", "Ga", "Ga", "Mg", "Ga", "Ga", "N", "Ga", "N", "Mg", "Mg", "Ga", "Au", "Au", "Au", "Mg", "Mg", "Mg", "Au", "Au", "Au", "Mg", "Mg", "Mg", "Au", "Au", "Au", "Mg", "Mg", "Mg", "Au", "Au", "Au", "Mg", "Mg", "Mg"], "cartesian_positions_angstrom": [[-3.547, 5.568, -15.202], [-5.126, 1.227, -14.788], [-2.433, 0.255, -14.697], [-7.155, -0.613, -14.48], [-5.63, 3.863, -14.182], [-6.625, -3.327, -14.245], [-4.35, -1.512, -13.784], [-7.798, 2.022, -13.647], [-2.977, 2.97, -13.644], [-3.399, 5.681, -12.504], [-4.746, 1.009, -11.968], [-1.455, 0.922, -11.833], [-6.186, -1.918, -11.806], [-6.211, -0.044, -10.639], [-3.113, 0.105, -10.62], [-4.742, 2.639, -10.562], [-3.174, 5.442, -10.52], [-1.47, 2.699, -10.557], [-4.75, -2.685, -10.48], [-0.082, 0.025, -10.482], [-4.767, 4.482, -9.977], [-6.372, 1.814, -9.916], [-1.579, 4.565, -9.914], [-3.127, 1.906, -9.82], [-1.61, -0.937, -9.821], [-4.62, -0.886, -9.813], [-6.221, -3.661, -9.713], [-4.726, 4.524, -7.934], [-1.564, 4.542, -7.928], [-6.311, 1.804, -7.917], [-3.131, 1.833, -7.871], [-4.696, -0.888, -7.867], [-1.593, -0.913, -7.866], [-6.282, -3.634, -7.798], [-4.736, 2.726, -7.345], [-3.16, 5.427, -7.346], [-6.292, 0.004, -7.332], [-4.688, -2.722, -7.312], [-1.577, 8.152, -7.301], [-1.566, 2.742, -7.299], [-3.137, 0.018, -7.29], [-4.708, -2.72, -5.415], [-6.291, -0.002, -5.43], [-3.142, 0.008, -5.404], [-4.724, 2.721, -5.436], [-0.001, -0.008, -5.41], [-1.572, 2.732, -5.41], [-3.146, 5.441, -5.438], [-6.287, -3.632, -4.765], [-1.573, 4.547, -4.76], [-4.718, -0.905, -4.76], [-6.289, 1.812, -4.762], [-1.574, -0.916, -4.76], [-3.149, 1.825, -4.759], [-4.715, 4.535, -4.764], [-6.291, -3.632, -2.798], [-1.573, 4.54, -2.798], [-4.718, -0.908, -2.798], [-6.291, 1.816, -2.798], [-1.573, -0.908, -2.798], [-3.145, 1.816, -2.798], [-4.718, 4.54, -2.798], [-4.718, -2.724, -2.226], [-6.291, 0.0, -2.226], [-3.145, 0.0, -2.226], [-4.718, 2.724, -2.226], [0.0, 0.0, -2.226], [-1.573, 2.724, -2.226], [-3.145, 5.448, -2.226], [-4.718, -2.724, -0.334], [-6.291, 0.0, -0.334], [-3.145, 0.0, -0.334], [-4.718, 2.724, -0.334], [0.0, 0.0, -0.334], [-1.573, 2.724, -0.334], [-3.145, 5.448, -0.334], [-6.291, -3.632, 0.334], [-1.573, 4.54, 0.334], [-4.718, -0.908, 0.334], [-6.291, 1.816, 0.334], [-1.573, -0.908, 0.334], [-3.145, 1.816, 0.334], [-4.718, 4.54, 0.334], [-6.291, -3.632, 2.3], [-1.573, 4.54, 2.3], [-4.718, -0.908, 2.3], [-6.291, 1.816, 2.3], [-1.573, -0.908, 2.3], [-3.145, 1.816, 2.3], [-4.718, 4.54, 2.3], [-4.718, -2.724, 2.872], [-6.291, 0.0, 2.872], [-3.145, 0.0, 2.872], [-4.718, 2.724, 2.872], [0.0, 0.0, 2.872], [-1.573, 2.724, 2.872], [-3.145, 5.448, 2.872], [-4.715, -2.727, 4.765], [-6.29, -0.007, 4.769], [-3.14, -0.007, 4.763], [-4.712, 2.72, 4.768], [-0.007, -0.002, 4.766], [-1.571, 2.721, 4.767], [-3.139, 5.451, 4.763], [-6.288, -3.636, 5.43], [-1.576, 4.536, 5.433], [-4.71, -0.91, 5.429], [-6.296, 1.816, 5.421], [-1.575, -0.913, 5.446], [-3.138, 1.803, 5.429], [-4.709, 4.543, 5.422], [-3.146, -0.01, 8.01], [-1.564, 2.709, 7.967], [-1.582, -0.919, 7.417], [-4.702, -0.914, 7.391], [-3.13, 1.791, 7.392], [-4.7, 4.545, 7.377], [-6.298, 1.817, 7.371], [-6.281, -3.636, 7.391], [-1.579, 4.529, 7.399], [-4.701, -2.736, 7.948], [-3.138, 5.443, 8.002], [-1.579, 8.165, 7.99], [-4.712, 2.719, 7.921], [-6.284, -0.001, 7.942], [-1.464, 4.513, 10.509], [-0.064, 0.011, 9.856], [-4.671, -2.759, 9.847], [-4.664, 2.748, 9.76], [-3.117, 5.454, 9.947], [-6.268, -0.038, 9.79], [-6.257, -3.66, 10.52], [-4.694, 4.48, 10.516], [-6.271, 1.826, 10.556], [-1.546, -0.89, 10.633], [-4.788, -0.969, 10.504], [-1.548, 2.694, 9.879], [-3.168, 1.885, 10.506], [-3.172, -0.011, 9.977], [-2.613, 4.923, 12.907], [-3.902, 0.414, 12.811], [-7.116, 3.928, 12.908], [-2.935, 7.608, 13.245], [-6.13, -1.355, 12.821], [-4.61, 3.077, 12.802], [-5.22, 5.877, 14.115], [-6.572, 1.244, 14.101], [-1.719, 2.215, 14.172], [-2.059, 4.857, 15.48], [-7.029, 4.059, 15.469], [-3.672, 0.323, 15.414], [-5.892, -1.441, 16.185], [-2.738, 7.554, 16.104], [-4.33, 3.13, 15.747], [-4.896, 5.777, 16.915], [-6.288, 1.338, 16.818], [-1.868, 2.205, 16.986], [-2.404, 4.871, 18.209], [-3.944, 0.354, 18.097], [-7.172, 3.996, 18.189], [-6.13, -1.458, 19.005], [-2.998, 7.586, 18.856], [-4.553, 3.111, 18.583], [-5.061, 5.775, 19.69], [-6.645, 1.278, 19.595], [-1.851, 2.122, 19.735]]}}, {"contact_face": "(111)", "contact_strains_percent": [3.9, 3.9], "area_angstrom2": 60.0, "formula": "Al28Au18Ga35Mg22N63", "electron_barrier_eV": 2.09, "hole_barrier_eV": 2.09, "interface_energy_J_per_m2": 1.36, "rough_electron_barrier_at_the_opposite_face_eV": 1.09, "k_mesh": [4, 4, 1], "largest_force_eV_per_angstrom": 0.038, "relaxation_settled": true, "thickest_mixed_layer_angstrom": 2.7, "contact_atoms": 40, "contact_atoms_over_3.6_angstrom_from_the_semiconductors": 22, "structure_from_the_learned_potential": {"lattice_angstrom": [[-1.573, 8.172, 0.0], [-6.291, -5.448, 0.0], [-1.471, 0.164, 35.849]], "species": ["Au", "Au", "Mg", "Mg", "Au", "Au", "Au", "Au", "Mg", "Mg", "Mg", "Mg", "Mg", "N", "N", "N", "N", "N", "N", "N", "Ga", "Ga", "Ga", "Ga", "Ga", "Ga", "Ga", "N", "N", "N", "N", "N", "N", "N", "Al", "Al", "Al", "Al", "Al", "Al", "Al", "N", "N", "N", "N", "N", "N", "N", "Ga", "Ga", "Ga", "Ga", "Ga", "Ga", "Ga", "N", "N", "N", "N", "N", "N", "N", "Al", "Al", "Al", "Al", "Al", "Al", "Al", "N", "N", "N", "N", "N", "N", "N", "Ga", "Ga", "Ga", "Ga", "Ga", "Ga", "Ga", "N", "N", "N", "N", "N", "N", "N", "Al", "Al", "Al", "Al", "Al", "Al", "Al", "N", "N", "N", "N", "N", "N", "N", "Ga", "Ga", "Ga", "Ga", "Ga", "Ga", "Ga", "Al", "Al", "N", "N", "N", "N", "N", "N", "N", "Al", "Al", "Al", "Al", "Al", "Ga", "N", "N", "N", "Ga", "N", "N", "Ga", "Mg", "Ga", "N", "Ga", "Ga", "N", "Mg", "Mg", "Ga", "Au", "Au", "Au", "Mg", "Mg", "Mg", "Au", "Au", "Au", "Mg", "Mg", "Mg", "Au", "Au", "Au", "Mg", "Mg", "Mg", "Au", "Au", "Au", "Mg", "Mg", "Mg"], "cartesian_positions_angstrom": [[-4.937, -2.515, -15.23], [-2.004, 7.207, -14.534], [-3.084, -0.588, -14.575], [-5.906, 3.097, -14.541], [-3.389, 2.018, -14.07], [-1.386, 3.893, -13.963], [-5.75, 0.303, -14.189], [-4.057, 5.076, -13.838], [-5.126, -2.288, -12.574], [-1.551, 6.241, -12.027], [-1.539, 0.869, -12.065], [-3.11, 3.584, -11.835], [-4.695, 0.974, -11.867], [-0.09, -0.04, -10.67], [-3.057, 5.376, -10.609], [-3.156, 0.055, -10.619], [-6.271, 0.092, -10.603], [-4.657, 2.701, -10.569], [-4.752, -2.697, -10.588], [-1.608, 2.666, -10.581], [-4.75, 4.568, -9.924], [-6.284, -3.649, -9.892], [-1.634, -0.971, -9.872], [-6.322, 1.917, -9.849], [-4.717, -0.91, -9.858], [-1.472, 4.5, -9.82], [-3.127, 1.797, -9.706], [-4.719, 4.546, -7.951], [-1.59, -0.921, -7.926], [-6.294, -3.643, -7.933], [-6.299, 1.838, -7.913], [-4.717, -0.901, -7.916], [-1.548, 4.529, -7.895], [-3.143, 1.812, -7.818], [-4.719, -2.729, -7.333], [-3.145, 5.436, -7.331], [-6.282, 0.014, -7.312], [-0.017, -0.001, -7.32], [-4.729, 2.745, -7.304], [-1.552, 2.72, -7.285], [-3.148, -0.017, -7.284], [-4.719, -2.725, -5.449], [-6.288, 0.008, -5.435], [-3.148, -0.008, -5.417], [-4.724, 2.732, -5.43], [-0.008, -0.001, -5.44], [-1.566, 2.725, -5.417], [-3.146, 5.444, -5.447], [-6.286, -3.635, -4.749], [-1.571, 4.545, -4.752], [-4.723, -0.912, -4.75], [-6.294, 1.822, -4.751], [-1.572, -0.914, -4.75], [-3.148, 1.818, -4.752], [-4.719, 4.546, -4.752], [-6.291, -3.632, -2.798], [-1.573, 4.54, -2.798], [-4.718, -0.908, -2.798], [-6.291, 1.816, -2.798], [-1.573, -0.908, -2.798], [-3.145, 1.816, -2.798], [-4.718, 4.54, -2.798], [-4.718, -2.724, -2.226], [-6.291, 0.0, -2.226], [-3.145, 0.0, -2.226], [-4.718, 2.724, -2.226], [0.0, 0.0, -2.226], [-1.573, 2.724, -2.226], [-3.145, 5.448, -2.226], [-4.718, -2.724, -0.334], [-6.291, 0.0, -0.334], [-3.145, 0.0, -0.334], [-4.718, 2.724, -0.334], [0.0, 0.0, -0.334], [-1.573, 2.724, -0.334], [-3.145, 5.448, -0.334], [-6.291, -3.632, 0.334], [-1.573, 4.54, 0.334], [-4.718, -0.908, 0.334], [-6.291, 1.816, 0.334], [-1.573, -0.908, 0.334], [-3.145, 1.816, 0.334], [-4.718, 4.54, 0.334], [-6.291, -3.632, 2.3], [-1.573, 4.54, 2.3], [-4.718, -0.908, 2.3], [-6.291, 1.816, 2.3], [-1.573, -0.908, 2.3], [-3.145, 1.816, 2.3], [-4.718, 4.54, 2.3], [-4.718, -2.724, 2.872], [-6.291, 0.0, 2.872], [-3.145, 0.0, 2.872], [-4.718, 2.724, 2.872], [0.0, 0.0, 2.872], [-1.573, 2.724, 2.872], [-3.145, 5.448, 2.872], [-4.716, -2.726, 4.771], [-6.3, 0.001, 4.769], [-3.141, 0.001, 4.774], [-4.719, 2.727, 4.772], [0.005, -0.001, 4.771], [-1.567, 2.728, 4.768], [-3.142, 5.442, 4.769], [-6.292, -3.632, 5.424], [-1.574, 4.539, 5.44], [-4.726, -0.905, 5.411], [-6.287, 1.814, 5.425], [-1.566, -0.916, 5.422], [-3.139, 1.826, 5.415], [-4.713, 4.543, 5.427], [-4.71, 2.72, 7.94], [-4.726, -2.709, 7.924], [-1.574, 4.539, 7.422], [-1.565, -0.931, 7.387], [-6.286, 1.811, 7.406], [-4.74, -0.899, 7.377], [-3.129, 1.829, 7.387], [-6.294, -3.632, 7.396], [-4.724, 4.537, 7.406], [-1.558, 2.728, 7.975], [-3.142, -0.01, 7.895], [-7.868, 2.72, 7.956], [-6.305, 0.004, 7.981], [-3.149, 5.437, 8.008], [-3.104, 1.722, 10.425], [-3.178, -0.003, 9.744], [-1.536, 2.7, 9.929], [-7.835, 2.743, 9.833], [-6.233, -3.665, 10.506], [-3.175, 5.36, 9.908], [-6.344, 0.016, 9.94], [-4.784, 4.55, 10.479], [-1.6, -0.921, 10.578], [-4.696, -0.825, 10.456], [-4.732, -2.655, 9.834], [-6.314, 1.869, 10.5], [-1.627, 4.522, 10.636], [-4.689, 2.706, 9.88], [-4.044, 2.843, 12.768], [-5.708, -1.822, 13.049], [-2.609, 8.234, 13.302], [-3.652, 0.153, 12.814], [-1.965, 4.595, 13.23], [-6.55, 3.774, 12.794], [-6.4, 1.157, 13.828], [-2.03, 2.334, 14.893], [-4.412, 5.839, 13.9], [-4.564, 3.342, 15.284], [-6.362, -1.249, 15.523], [-3.093, 7.852, 15.786], [-7.14, 4.18, 15.77], [-4.161, 0.366, 15.852], [-2.453, 5.138, 16.334], [-5.091, 5.88, 16.73], [-1.52, 1.988, 17.668], [-6.592, 1.542, 16.642], [-2.545, 7.476, 18.51], [-5.792, -1.604, 18.096], [-4.094, 2.937, 17.886], [-6.638, 3.808, 18.608], [-3.654, 0.08, 18.636], [-2.049, 4.676, 19.039], [-4.648, 5.502, 19.502], [-2.432, 1.746, 20.421], [-6.07, 1.196, 19.312]]}, "structure_relaxed_in_r2scan": {"lattice_angstrom": [[-1.573, 8.172, 0.0], [-6.291, -5.448, 0.0], [-1.444, 0.174, 35.831]], "species": ["Au", "Au", "Mg", "Mg", "Au", "Au", "Au", "Au", "Mg", "Mg", "Mg", "Mg", "Mg", "N", "N", "N", "N", "N", "N", "N", "Ga", "Ga", "Ga", "Ga", "Ga", "Ga", "Ga", "N", "N", "N", "N", "N", "N", "N", "Al", "Al", "Al", "Al", "Al", "Al", "Al", "N", "N", "N", "N", "N", "N", "N", "Ga", "Ga", "Ga", "Ga", "Ga", "Ga", "Ga", "N", "N", "N", "N", "N", "N", "N", "Al", "Al", "Al", "Al", "Al", "Al", "Al", "N", "N", "N", "N", "N", "N", "N", "Ga", "Ga", "Ga", "Ga", "Ga", "Ga", "Ga", "N", "N", "N", "N", "N", "N", "N", "Al", "Al", "Al", "Al", "Al", "Al", "Al", "N", "N", "N", "N", "N", "N", "N", "Ga", "Ga", "Ga", "Ga", "Ga", "Ga", "Ga", "Al", "Al", "N", "N", "N", "N", "N", "N", "N", "Al", "Al", "Al", "Al", "Al", "Ga", "N", "N", "N", "Ga", "N", "N", "Ga", "Mg", "Ga", "N", "Ga", "Ga", "N", "Mg", "Mg", "Ga", "Au", "Au", "Au", "Mg", "Mg", "Mg", "Au", "Au", "Au", "Mg", "Mg", "Mg", "Au", "Au", "Au", "Mg", "Mg", "Mg", "Au", "Au", "Au", "Mg", "Mg", "Mg"], "cartesian_positions_angstrom": [[-4.886, -2.557, -15.256], [-1.992, 7.166, -14.503], [-3.043, -0.611, -14.637], [-5.873, 3.041, -14.587], [-3.357, 2.01, -14.124], [-1.298, 3.776, -13.882], [-5.699, 0.225, -14.15], [-4.02, 5.04, -13.878], [-5.013, -2.3, -12.608], [-1.518, 6.171, -12.078], [-1.474, 0.842, -12.156], [-3.104, 3.574, -11.854], [-4.675, 0.964, -11.885], [-0.089, -0.029, -10.644], [-3.05, 5.373, -10.58], [-3.157, 0.052, -10.592], [-6.274, 0.1, -10.559], [-4.652, 2.694, -10.547], [-4.746, -2.699, -10.578], [-1.616, 2.679, -10.535], [-4.743, 4.566, -9.93], [-6.291, -3.642, -9.903], [-1.631, -0.966, -9.891], [-6.326, 1.92, -9.854], [-4.722, -0.909, -9.864], [-1.474, 4.503, -9.81], [-3.122, 1.79, -9.708], [-4.72, 4.546, -7.938], [-1.589, -0.919, -7.917], [-6.293, -3.638, -7.919], [-6.301, 1.844, -7.898], [-4.719, -0.901, -7.903], [-1.55, 4.532, -7.872], [-3.145, 1.811, -7.802], [-4.72, -2.728, -7.336], [-3.147, 5.44, -7.336], [-6.282, 0.019, -7.317], [-0.019, 0.003, -7.326], [-4.73, 2.745, -7.308], [-1.553, 2.72, -7.29], [-3.148, -0.018, -7.291], [-4.72, -2.725, -5.439], [-6.287, 0.009, -5.427], [-3.147, -0.008, -5.41], [-4.723, 2.732, -5.42], [-0.009, -0.001, -5.432], [-1.566, 2.725, -5.409], [-3.145, 5.444, -5.438], [-6.286, -3.635, -4.754], [-1.57, 4.545, -4.758], [-4.723, -0.912, -4.755], [-6.295, 1.823, -4.756], [-1.573, -0.914, -4.754], [-3.148, 1.817, -4.758], [-4.719, 4.546, -4.757], [-6.291, -3.632, -2.798], [-1.573, 4.54, -2.798], [-4.718, -0.908, -2.798], [-6.291, 1.816, -2.798], [-1.573, -0.908, -2.798], [-3.145, 1.816, -2.798], [-4.718, 4.54, -2.798], [-4.718, -2.724, -2.226], [-6.291, 0.0, -2.226], [-3.145, 0.0, -2.226], [-4.718, 2.724, -2.226], [0.0, 0.0, -2.226], [-1.573, 2.724, -2.226], [-3.145, 5.448, -2.226], [-4.718, -2.724, -0.334], [-6.291, 0.0, -0.334], [-3.145, 0.0, -0.334], [-4.718, 2.724, -0.334], [0.0, 0.0, -0.334], [-1.573, 2.724, -0.334], [-3.145, 5.448, -0.334], [-6.291, -3.632, 0.334], [-1.573, 4.54, 0.334], [-4.718, -0.908, 0.334], [-6.291, 1.816, 0.334], [-1.573, -0.908, 0.334], [-3.145, 1.816, 0.334], [-4.718, 4.54, 0.334], [-6.291, -3.632, 2.3], [-1.573, 4.54, 2.3], [-4.718, -0.908, 2.3], [-6.291, 1.816, 2.3], [-1.573, -0.908, 2.3], [-3.145, 1.816, 2.3], [-4.718, 4.54, 2.3], [-4.718, -2.724, 2.872], [-6.291, 0.0, 2.872], [-3.145, 0.0, 2.872], [-4.718, 2.724, 2.872], [0.0, 0.0, 2.872], [-1.573, 2.724, 2.872], [-3.145, 5.448, 2.872], [-4.718, -2.723, 4.761], [-6.3, 0.005, 4.759], [-3.143, 0.003, 4.765], [-4.719, 2.726, 4.762], [0.004, 0.001, 4.762], [-1.568, 2.732, 4.759], [-3.144, 5.442, 4.762], [-6.293, -3.63, 5.428], [-1.573, 4.542, 5.447], [-4.73, -0.902, 5.416], [-6.288, 1.816, 5.436], [-1.566, -0.915, 5.426], [-3.139, 1.828, 5.423], [-4.718, 4.542, 5.433], [-4.707, 2.725, 7.971], [-4.724, -2.702, 7.938], [-1.572, 4.542, 7.414], [-1.562, -0.92, 7.376], [-6.279, 1.815, 7.398], [-4.741, -0.894, 7.366], [-3.132, 1.837, 7.377], [-6.293, -3.624, 7.384], [-4.726, 4.542, 7.395], [-1.562, 2.728, 7.992], [-3.144, 0.002, 7.899], [-7.858, 2.728, 7.967], [-6.303, 0.01, 7.997], [-3.152, 5.442, 8.006], [-3.097, 1.72, 10.49], [-3.175, 0.01, 9.728], [-1.535, 2.704, 9.917], [-7.815, 2.756, 9.828], [-6.233, -3.652, 10.528], [-3.174, 5.371, 9.885], [-6.338, 0.022, 9.936], [-4.775, 4.559, 10.511], [-1.587, -0.908, 10.549], [-4.682, -0.819, 10.472], [-4.725, -2.648, 9.833], [-6.306, 1.871, 10.551], [-1.629, 4.526, 10.624], [-4.687, 2.713, 9.888], [-4.096, 2.832, 12.721], [-5.679, -1.815, 13.027], [-2.62, 8.215, 13.247], [-3.634, 0.135, 12.8], [-1.957, 4.549, 13.191], [-6.588, 3.769, 12.758], [-6.392, 1.172, 13.824], [-2.111, 2.289, 14.886], [-4.426, 5.8, 13.901], [-4.647, 3.289, 15.243], [-6.449, -1.307, 15.487], [-3.164, 7.774, 15.721], [-7.21, 4.136, 15.696], [-4.212, 0.295, 15.797], [-2.486, 5.11, 16.361], [-5.133, 5.796, 16.643], [-1.519, 1.975, 17.554], [-6.602, 1.485, 16.577], [-2.504, 7.477, 18.457], [-5.772, -1.636, 18.05], [-4.076, 2.898, 17.857], [-6.596, 3.787, 18.526], [-3.597, 0.032, 18.527], [-1.972, 4.648, 19.038], [-4.584, 5.483, 19.416], [-2.386, 1.723, 20.311], [-6.055, 1.138, 19.253]]}}], "notes_on_the_results": {"notes": ["in 2 of its 3 cells the two crystals have mixed, so the interface isn't abrupt: the barrier there is that of the mixed layer found, and not of the contact's own crystal and face, and the interface energy includes the heat of that reaction, as far as this thin cell and short search let it go", "the search could add or remove atoms at the chemical potentials given, as if from a reservoir, and the interface energy includes what that gained; had the two crystals been their only source, with pure elements left over or the alloy's proportions shifted, the same cells would give 1.63 J/m², or less if those elements reacted in turn"]}, "run_times": ["structure search with the learned potential PET-MAD, 3 runs (166 to 173 atoms): 701 to 804 s each on 16 vCPUs (AMD EPYC).", "r²SCAN relaxation in our DFT code, 3 runs (166 to 173 atoms): 191 to 363 s each on 16 vCPUs (AMD EPYC).", "r²SCAN single point in our DFT code (173 atoms): 576 s on 16 vCPUs (AMD EPYC).", "r²SCAN single point in our DFT code, 2 runs (166 atoms): 194 to 399 s each on 16 vCPUs (AMD EPYC, Intel Xeon)."]}